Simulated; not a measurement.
{"formula": "NaBaP3O9", "space_group": "P2_12_12_1", "property": "an insulator's gap by GW with its levels iterated, and r²SCAN's screening held", "method": {"name": "evGW₀, starting from the crystal as relaxed in r²SCAN", "program": "VASP 6.6.1; our DFT code", "as_run": ["evGW₀, by VASP on top of our DFT code's G₀W₀, on the structure that r²SCAN relaxed in our DFT code, without spin–orbit coupling or phonons. The levels in G are iterated, while the orbitals and the screening stay r²SCAN's."], "by_quantity": ["band gap, least direct gap: evGW₀"], "in_general": "The quasiparticle levels are put back into the Green's function until they reproduce themselves, while the orbitals and the screening stay r²SCAN's. That suits s and p semiconductors, and fails where r²SCAN's bands are poor. Spin–orbit coupling and phonons are left out. On nine simple solids it missed measured gaps, with phonons' effect removed, by 0.1 eV on average and 0.4 at worst. Our DFT code calculates the first step and VASP the further cycles. Our own scripts extrapolate the first step in plane waves and k-points, add the cycles' change, and interpolate onto denser bands."}, "notes": ["evGW₀, by VASP on top of our DFT code's G₀W₀, on the structure that r²SCAN relaxed in our DFT code, without spin–orbit coupling or phonons. The levels in G are iterated, while the orbitals and the screening stay r²SCAN's."], "structure": {"cell": {"a": 5.773, "b": 11.09, "c": 12.32}, "sites": [["Na", "4a", 0.102, 0.0245, 0.3647], ["Ba", "4a", 0.0965, 0.3925, 0.4176], ["P", "4a", 0.09, 0.2996, 0.6854], ["P", "4a", 0.1022, 0.6512, 0.6438], ["P", "4a", 0.115, 0.9121, 0.6292], ["O", "4a", 0.0106, 0.0611, 0.9275], ["O", "4a", 0.0218, 0.999, 0.5481], ["O", "4a", 0.0846, 0.1805, 0.7593], ["O", "4a", 0.0816, 0.4028, 0.7766], ["O", "4a", 0.1062, 0.7785, 0.58], ["O", "4a", 0.1224, 0.8038, 0.8846], ["O", "4a", 0.1576, 0.062, 0.1807], ["O", "4a", 0.169, 0.3741, 0.1943], ["O", "4a", 0.1845, 0.6931, 0.1271]], "relaxed_in": "r²SCAN", "starting_structure": "a measured one from the Crystallography Open Database"}, "values": {"band_gap_by_evGW₀_in_eV": 9.66, "least_direct_gap_by_evGW₀_in_eV": 9.66}, "notes_on_the_results": {"notes": ["Band gap by evGW₀: 9.66 eV, direct, at Γ. Other k-points, in another valley or along a flat band, lie so near an edge in energy that whether the gap is direct is too close to tell. Taken at face value, the valence band is about as high at the zone-boundary point k = (0.5, 0, 0.5) as at Γ. Here k is in the reciprocal axes of the conventional cell.", "Between the two edge states r²SCAN gives a gap of 6.32 eV, one step of GW from it gives 9.26 and evGW₀ gives 9.66.", "One step keeps only the share Z of the correction, 0.81 at the top and 0.87 at the bottom, and iterating the levels restores part of the rest.", "Convergence: the first step is our DFT code's, extrapolated in its k-mesh and basis, with a remainder that is fitted to higher cutoffs in small cells. What the cycles add to it is VASP's, on 2 k-points with the screening cut off at 100 eV. The numerical error is about ±0.11 eV, its largest part from the first step's extrapolations."], "on_the_method": {"caveats": ["The numerical error is about ±0.11 eV, its largest part from the first step's extrapolations."], "uncertainty_of_the_calculation": {"band gap": "0.11 eV"}}}, "run_times": {"this_calculation": ["Our DFT code, G₀W₀@r²SCAN quasiparticle energies with their ground state, 3 runs (56 atoms): from 24 s (2 k-points, 1,967 bands, 100 eV screening cutoff) to 2.3 min (4 k-points, 1,967 bands, 100 eV screening cutoff) on 16 vCPUs (AMD EPYC), summing to 3.5 min.", "Our DFT code, G₀W₀@r²SCAN quasiparticle energies with their ground state, 3 runs (56 atoms): from 3.3 min (2 k-points, 3,972 bands, 165 eV screening cutoff) to 18 min (2 k-points, 7,684 bands, 260 eV screening cutoff) on 60 vCPUs (Intel Xeon), summing to 26 min.", "Our DFT code, r²SCAN single point with band energies (56 atoms, 12 k-points, bands at 3 k-points): 17 s on 16 vCPUs (AMD EPYC)."]}}